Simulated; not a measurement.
{"formula": "Ba3Ga2Al3", "space_group": "P6_3/mmc", "property": "optical response and colour of a metal", "method": {"name": "r²SCAN", "program": "dft", "known_error": "In our tests on 21 metals, its reflectance near 633 nm missed the measured one by 4 percentage points in the median, but by 19 to 28 in copper, TiN and AuAl₂, and in an earlier test by 38 in VN."}, "notes": ["The spectrum is that of independent particles, without local fields or spin–orbit coupling. The free electrons' damping isn't calculated, but taken as 0.1 eV. The transitions between bands are smeared by 0.1 eV, and their lifetimes, which would smooth peaks and dips, are left out.", "A reflectance is a flat surface's at normal incidence, and the colour is that of its mirror reflection in daylight. They and ε are means over polarisations. The film is free-standing and has that mean ε, and the sunlight is AM1.5G. The sphere is far smaller than the wavelength, and a value for a range is a mean over photon energy. The dip is the lowest clear local minimum from 390 to 750 nm, and its place is only rough.", "The lowest plasmon is taken as the first energy at which ε₁ rises through zero with an ε₂ under 2, or under 5 if that zero is sharp. The strongest peak of energy loss can lie far higher. Over 8 eV ε₁ often grazes zero, so the plasmon can be many eV wide, and another zero could have counted. Its energy hasn't been tested against measurement."], "structure": {"cell": {"a": 5.917, "c": 14.867}, "sites": [["Ba", "2a", 0, 0, 0], ["Ba", "4f", "1/3", "2/3", 0.1228], ["Ga", "4f", "1/3", "2/3", 0.6133], ["Al", "6h", 0.8388, 0.6776, 0.25]], "relaxed_in": "r²SCAN", "starting_structure": "a calculated one from the Materials Project"}, "values": {"unscreened_plasma_energy_of_free_electrons_eV": 2.61, "least_unscreened_plasma_energy_over_polarisations_eV": 2.35, "polarisation_of_plasmon_and_onset": "across c", "lowest_plasmon_eV": 10.52, "interband_onset_eV": null, "reflectance_percent": {"450 nm": 52, "550 nm": 52, "633 nm": 52, "650 nm": 52}, "permittivity_at_633_nm": {"ε1": 3.5, "ε2": 21}, "dip_in_reflectance": {"wavelength_nm": 480, "reflectance_percent": 49}, "interband_ε2": {"0.5 eV": 23, "0.75 eV": 31, "1 eV": 29, "1.25 eV": 20, "1.5 eV": 25, "2 eV": 21, "3 eV": 14, "5 eV": 4.7}, "colour_CIELAB": {"L*": 77, "a*": 0, "b*": 1, "C*": 1}, "sunlight_absorbed_by_an_opaque_piece_percent": 47, "daylight_through_a_10_nm_film_percent": 23, "width_of_hyperbolic_range_eV": 0.0, "absorption_of_a_small_sphere_in_water_um2_per_um3": {"400 to 700 nm": 14, "700 to 1350 nm": 4.9}, "mean_interband_ε2_from_800_to_2500_nm": 26}, "ground_state": {"method": "r²SCAN", "program": "dft", "energy_above_hull_meV_per_atom": 0, "magnetic_order": "none"}, "notes_on_the_results": {"notes": ["The free electrons' plasma energy is 2.61 eV (2.7 across c and 2.4 along c). The plasmon is given for light polarised across c, where the crystal conducts best. That polarisation's ε₁ first rises through zero at 0.50 eV, but with an ε₂ of 36 that is too damped to count as a plasmon. The lowest zero that is sharp, or has little loss, is the plasmon at 10.52 eV.", "Up to 8 eV, the mean ε₂ of the transitions between bands has local peaks of 37 at 0.9 eV and 26 at 1.6 eV. For light polarised across c, the ε₂ of the transitions between bands is already over 1 at 0.3 eV, the lowest energy that is looked at, so no onset is given. A clear window, in which it stays under 1 just above the plasmon, is looked for only where the plasmon lies under 5 eV.", "At 633 nm, depending on the polarisation, it reflects 54% across c and 48% along c, a contrast of 5 points by the unrounded values.", "The absorption of a small sphere of it in water has no strong, clear peak between 0.5 and 5 eV, but rises to 104 μm² per μm³ by 5 eV. The sphere's plasmon needs ε₁ near −3.5 and a small ε₂.", "From 2.68 eV to 3.12 eV, ε₁ is negative for one polarisation and positive for another, and that is the widest of several such stretches. But to count as hyperbolic it has to be larger in size than ε₂ in both, and no such range is 0.05 eV wide. Within that stretch it comes nearest at 2.72 eV, where ε is −1.1 + 17i across c and 1.1 + 17i along c."]}, "run_times": {"this_property": ["r²SCAN single point with independent-particle optics (16 atoms, 192 k-points, 153 empty bands): 66 min on 4 vCPUs (AMD EPYC)."]}}